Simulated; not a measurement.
{"formula": "Rb(UO2)2(C2O4)2(OH)·2H2O", "space_group": "P2_1/m", "property": "orbital make-up of the electronic states", "method": {"name": "r²SCAN+U (U = 1 eV on uranium), with Löwdin's projections of the states", "program": "dft", "known_error": "We haven't tested it with a U on an f shell, and without a U another choice of orbitals often changes a share by 10 to 60% of itself, and typically moves a centre by 0.1 eV, or by 0.3 for an early metal's d and 0.7 for a metal's p."}, "notes": ["The DFT code projects the states on free atoms' orbitals, made orthogonal by Löwdin's method, and our own script averages over energy, so counts and shares are approximate.", "A shell's centre is the mean energy of the middle 80% of its filled states, over all its element's atoms, and its marks are the means around their 10% and 90% points. Its count includes its share of the bonds, so a formally empty shell has one too.", "Energies are from the valence-band top, and states are counted down to −12 eV, or −17 for Rb 4p. A shell may have gaps between its marks, so its centre is a mean and needn't be a level. Weight in a distant band can pull a mark far out, and the centre too.", "The U lowers the filled states of the shell that it acts on and raises the empty ones, so these figures depend on its size.", "In reality the 5f states of U are much changed by spin–orbit coupling and by correlation, which are left out, so their figures are only a rough guide.", "The shares of the highest filled and the lowest empty state are means over any states that are degenerate with them. Those within 0.3 eV can differ, since a flatter band nearby can outweigh that state.", "The rest of the states lies in shells that aren't named, such as most elements' outer s, or in no orbital, as between the atoms. Most metals' empty p shells aren't projected on, so their neighbours' counts and shares take in part of that weight.", "The d shell of U is wide enough to take in part of the neighbours' states, so its weight in the filled states can be too high.", "These states are calculated without spin–orbit coupling, which would split Rb 4p.", "The remaining notes are on the crystal's structure and ground state.", "In our tests on UO₂, CeO₂ and CeF₃, the gap in r²SCAN+U was about 1 to 3 eV too narrow (against the measured gaps in Chen and Kaltsoyannis, J. Phys. Chem. C 126, 11426, 2022; Lukens et al., Chemical Science, 2023; and Itoh et al., Journal of Luminescence, 2009).", "With spin–orbit coupling a gap in r²SCAN+U is usually too narrow, so it needn't be nearer the real one than the gap without."], "caution": "Some of these results are doubtful; see the notes after them.", "values": {"filled_shells": {"Rb 4p": {"electrons_per_atom": 6.0, "centre_eV": -8.38, "lower_mark_eV": -8.4, "upper_mark_eV": -8.3}, "U 6d": {"electrons_per_atom": 1.7, "centre_eV": -3.32, "lower_mark_eV": -6.5, "upper_mark_eV": -1.6}, "U 5f": {"electrons_per_atom": 2.6, "centre_eV": -1.66, "lower_mark_eV": -3.6, "upper_mark_eV": -0.6}, "H 1s": {"electrons_per_atom": 0.3, "centre_eV": -6.3, "lower_mark_eV": -7.1, "upper_mark_eV": -3.4}, "C 2p": {"electrons_per_atom": 1.8, "centre_eV": -6.22, "lower_mark_eV": -10.5, "upper_mark_eV": -2.5}, "O 2p": {"electrons_per_atom": 4.6, "centre_eV": -2.81, "lower_mark_eV": -6.6, "upper_mark_eV": -0.7}}, "shares_within_0.3_eV_of_the_valence_band_top_percent": {"O 2p": 80, "C 2p": 8, "U 5f": 2, "U 6d": 1, "the rest": 9}, "shares_within_0.3_eV_of_the_conduction_band_bottom_percent": {"U 5f": 96, "O 2p": 2, "U 6d": 1, "the rest": 1}, "shares_of_the_highest_filled_state_percent": {"O 2p": 82, "C 2p": 8, "U 5f": 1, "H 1s": 1, "the rest": 8}, "shares_of_the_lowest_empty_state_percent": {"U 5f": 98, "C 2p": 1, "the rest": 1}}, "structure": {"cell": {"a": 5.619, "b": 13.567, "c": 9.714, "beta": 95.76}, "sites": [["Rb", "2e", 0.0986, 0.25, 0.0899], ["U", "4f", 0.2854, 0.5892, 0.2622], ["H", "2e", 0.1172, 0.25, 0.4663], ["H", "2e", 0.363, 0.25, 0.3981], ["H", "2e", 0.4681, 0.25, 0.6231], ["H", "4f", 0.2938, 0.6942, 0.6439], ["C", "4f", 0.0187, 0.5478, 0.5416], ["C", "4f", 0.4549, 0.0514, 0.0173], ["O", "2e", 0.2885, 0.25, 0.4839], ["O", "2e", 0.6093, 0.25, 0.6939], ["O", "2e", 0.644, 0.25, 0.3008], ["O", "4f", 0.0163, 0.6285, 0.166], ["O", "4f", 0.0653, 0.052, 0.3444], ["O", "4f", 0.1325, 0.6153, 0.4878], ["O", "4f", 0.3248, 0.0565, 0.1145], ["O", "4f", 0.4424, 0.05, 0.6468], ["O", "4f", 0.4814, 0.6217, 0.0541]], "relaxed_in": "r²SCAN+U (U = 1 eV on uranium)", "starting_structure": "a calculated one from the Materials Project"}, "ground_state": {"method": "r²SCAN+U", "program": "dft", "energy_above_hull_meV_per_atom": 67, "magnetic_order": "none"}, "notes_on_the_results": {"notes": ["What a shell has below the lowest energy that is counted, as in the 2s bands of N, O and F, is left out, so its count can be short. That limit may run through a band here, so the marks and centres of C 2p may depend on it.", "The highest energy at which Rb 4p holds most of the states is −8.27 eV, and the next band begins 0.90 eV above that.", "The remaining notes are on the crystal's structure and ground state.", "The crystal's relaxation moved far from the starting structure.", "The ground state's band edges weren't searched for again with spin–orbit coupling, so its gap with that may be too wide."]}, "run_times": {"this_property": ["r²SCAN+U single point with density of states (54 atoms, 45 k-points, 240-point k-mesh for the density of states): 2.5 min on 16 vCPUs (AMD EPYC)."]}}